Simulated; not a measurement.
{"formula": "Rb2K2RhO4", "space_group": "C2/m", "property": "band gap", "method": {"name": "HSE06, without phonons or spin–orbit coupling", "program": "dft", "known_error": "In our one test on a magnet of a 4d or 5d metal HSE06's gap was about 2 eV wider than the measured one, and in 44 magnetic insulators of 3d metals it missed by 0.7 eV on average."}, "notes": ["Whether the gap is direct is judged in the zone of the magnetic cell, which is twice as large as the crystal's primitive cell and folds its bands.", "Excitations within a partly filled d shell can absorb light far below this gap.", "The remaining notes are on the crystal's structure and ground state.", "r²SCAN can choose the wrong magnetic order, or give one to a crystal that really has none."], "caution": "The crystal's structure or ground state is in some doubt; see the notes after the results.", "values": {"band_gap_eV": 2.57, "gap_type": "indirect, but nearly direct", "least_direct_gap_eV": 2.58}, "structure": {"cell": {"a": 9.072, "b": 6.382, "c": 6.383, "beta": 103.23}, "sites": [["Rb", "4i", 0.1898, 0, 0.5879], ["K", "4i", 0.3726, 0, 0.1241], ["Rh", "2a", 0, 0, 0], ["O", "8j", 0.1008, 0.2114, 0.1928]], "relaxed_in": "r²SCAN", "starting_structure": "a calculated one, made by putting other elements into a structure from the Materials Project or the Crystallography Open Database and relaxing it with the learned potential PET-OMat"}, "ground_state": {"method": "r²SCAN", "program": "dft", "energy_above_hull_meV_per_atom": 0, "band_gap_eV": 1.21, "magnetic_order": "antiferromagnetic"}, "notes_on_the_results": {"notes": ["The remaining notes are on the crystal's structure and ground state.", "The ground state leaves out spin–orbit coupling, which is strong on Rh, and can change or remove the moments, and with them the order and any gap."]}, "run_times": {"this_property": ["HSE06 single point with band energies (18 atoms, 24 k-points, bands at 5 k-points, spin-polarised): 38 s on 16 vCPUs (AMD EPYC)."]}}